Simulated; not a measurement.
{"formula": "C10H8CuN10", "space_group": "P2_1/c", "property": "refractive index and optical absorption", "method": {"name": "r²SCAN+rVV10 by independent particles, moved to HSE06's gap, without excitons, local fields, phonons or spin–orbit coupling", "program": "dft", "known_error": "We have no test on magnets, and in our tests on 54 other crystals with direct gaps over 1.2 eV, it missed the refractive index measured below the gap by 3% on average."}, "notes": ["In a magnet one shift for all transitions is crude, and those within an ion's own shell, which colour many such crystals, are missing. Local fields would lower the index and the absorption most for light polarised perpendicular to its layers. In our tests on four layered semiconductors, that index less the one within the layers was 0.2 to 0.6 too high, so a large birefringence may be half the real one, and a small one many times too small or of the wrong sign.", "The onsets share the error of HSE06's gap. In our tests on 44 magnetic insulators of 3d metals, HSE06 missed the measured gap, mostly an edge of absorption, by 0.7 eV on average, and was usually too wide.", "Coordinates of k are in the reciprocal axes of the conventional cell.", "The remaining notes are on the crystal's structure and ground state.", "Without a U, the gap in r²SCAN+rVV10 of a compound with moments on an open d shell can be several times too narrow.", "r²SCAN+rVV10 can choose the wrong magnetic order, or give one to a crystal that really has none."], "caution": "The crystal's structure or ground state is in some doubt; see the notes after the results.", "values": {"refractive_index_at_long_wavelengths": 1.72, "electronic_permittivity": 2.95, "refractive_index_at_589_nm": 1.75, "refractive_index_at_589_nm_by_polarisation": {"along b": 1.54, "at 47° from c": 1.69, "at 26° from a": 1.99}, "birefringence_at_long_wavelengths": 0.415, "birefringence_at_589_nm": 0.448, "abbe_number": 33, "onset_of_direct_absorption_at_1_per_μm_eV": 3.71, "onset_above_band_gap_eV": 0.13, "onset_of_direct_absorption_at_10_per_μm_eV": 4.3, "direct_absorption_at_589_nm_per_μm": 0, "efficiency_of_an_ideal_solar_cell_0.5_μm_thick_by_direct_absorption_percent": 0.4}, "structure": {"cell": {"a": 10.064, "b": 7.554, "c": 8.908, "beta": 110.32}, "sites": [["Cu", "2a", 0, 0, 0], ["C", "4e", 0.0429, 0.1088, 0.6922], ["C", "4e", 0.2049, 0.1483, 0.5696], ["C", "4e", 0.268, 0.6439, 0.4615], ["C", "4e", 0.2987, 0.5464, 0.7005], ["C", "4e", 0.4081, 0.6656, 0.55], ["N", "4e", -0.0084, 0.0475, 0.7797], ["N", "4e", 0.0851, 0.1841, 0.5874], ["N", "4e", 0.2007, 0.5701, 0.5572], ["N", "4e", 0.3103, 0.1301, 0.5436], ["N", "4e", 0.4249, 0.6026, 0.6998], ["H", "4e", 0.2112, 0.6781, 0.3385], ["H", "4e", 0.2818, 0.0092, 0.3041], ["H", "4e", 0.4819, 0.1022, 0.7039], ["H", "4e", 0.4956, 0.7811, 0.021]], "relaxed_in": "r²SCAN+rVV10", "starting_structure": "a measured one from the Crystallography Open Database"}, "ground_state": {"method": "r²SCAN+rVV10", "program": "dft", "energy_above_hull_meV_per_atom": 262, "magnetic_order": "ferromagnetic", "kind_of_order_is_decided_in_this_method": false}, "notes_on_the_results": {"notes": ["Every transition is moved up by 1.71 eV, which makes the least direct gap 3.65 eV, as in HSE06. The band gap in HSE06 is 3.58 eV, and without a phonon or the flip of a spin nothing is absorbed between the two.", "The transition across r²SCAN+rVV10's least direct gap, at a point near k = (0.11, 0.34, 0.37), is forbidden or nearly so: its Kane energy 2|p|²/m is under 0.01 eV. The first transition at that point whose mean Kane energy is 1 eV or more lies 2.77 eV higher.", "Some polarisation reaches 1 per μm at 3.69 eV, and at 4.29 eV all of them do, a spread of 0.61 eV. The first polarisation lies at 15° from c and the last at 51° from a, 74° apart. In between, the strongest absorption falls back to 0.63 per μm, at 3.96 eV.", "Up to 11 eV, the mean ε₂, smoothed by 0.1 eV, has peaks of 1.0 at 4.3 eV, 5.1 at 7.9 eV and 3.7 at 8.8 eV.", "The remaining notes are on the crystal's structure and ground state.", "Its cell's a ends 9% longer than in the measured structure from which it began, which is beyond the usual error.", "The magnetic order is undecided, since the lowest states are too close to rank with confidence."]}, "run_times": {"this_property": ["HSE06 single point with band energies (58 atoms, 18 k-points, bands at 7 k-points, spin-polarised): 2.6 min on 32 vCPUs (Intel Xeon).", "r²SCAN+rVV10 single point with independent-particle optics (58 atoms, 72 k-points, 36-point k-mesh for the optics, 266 bands, k·p interpolation between the k-points, spin-polarised): 2.6 min on 16 vCPUs (Intel Xeon).", "r²SCAN+rVV10 single point with independent-particle optics (58 atoms, 72 k-points, 1 k-point for the optics, 77 empty bands, spin-polarised): 3.5 min on 16 vCPUs (Intel Xeon).", "Together these used 3.0 vCPU-hours."]}}